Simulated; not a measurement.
{"formula": "PtAuZn4", "space_group": "C2/m", "property": "Bader charges", "method": {"name": "r²SCAN, with Bader's analysis of the density", "program": "our DFT code", "known_error": "In our tests on over 100 crystals, our DFT code's and VASP's mean charges of an element differed by 0.01 e in the median, and by about 0.3 e at most, in perchlorates, where our DFT code's match a calculation with all the electrons."}, "notes": ["A Bader charge is not an oxidation state: in a salt it's usually smaller, and in an alloy it also counts how the atoms share the space.", "Our own script averages the atoms' charges, and gives any maximum of the density on a bond between two like atoms of a non-metal or metalloid to those atoms.", "Electrons between the atoms, as in an electride, count as an atom's unless the density has a maximum there.", "The values leave out spin–orbit coupling."], "values": {"mean_charges_e": {"Pt": -0.94, "Au": -0.76, "Zn": 0.43}, "mean_basin_volumes_Å3": {"Pt": 19.7, "Au": 20.1, "Zn": 12.0}}, "structure": {"cell": {"a": 9.019, "b": 2.907, "c": 7.312, "beta": 113.86}, "sites": [["Pt", "2a", 0, 0, 0], ["Au", "2c", 0, 0, 0.5], ["Zn", "4i", 0.3321, 0, 0.6741], ["Zn", "4i", 0.3337, 0, 0.1591]], "relaxed_in": "r²SCAN", "starting_structure": "a calculated one from the Alexandria database"}, "ground_state": {"method": "r²SCAN", "program": "our DFT code", "energy_above_hull_meV_per_atom": 55, "magnetic_order": "none"}, "run_times": {"this_property": ["Our DFT code, r²SCAN single point with Bader charges (6 atoms, 972 k-points): 38 s on 4 vCPUs (AMD EPYC)."]}}